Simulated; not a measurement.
{"formula": "Cs2RuF6", "space_group": "I4/mmm", "property": "Bader charges", "method": {"name": "r²SCAN, with Bader's analysis of the density", "program": "our DFT code", "known_error": "In our tests on over 100 crystals, our DFT code's and VASP's mean charges of an element differed by 0.01 e in the median, and by about 0.3 e at most, in perchlorates, where our DFT code's match a calculation with all the electrons."}, "notes": ["A Bader charge is not an oxidation state: in a salt it's usually smaller, and in an alloy it also counts how the atoms share the space.", "Our own script averages the atoms' charges, and gives any maximum of the density on a bond between two like atoms of a non-metal or metalloid to those atoms.", "The remaining notes are on the crystal's structure and ground state.", "r²SCAN can choose the wrong magnetic order, or give one to a crystal that really has none."], "caution": "The crystal's structure or ground state is in some doubt; see the notes after the results.", "structure": {"cell": {"a": 6.498, "c": 8.734}, "sites": [["Cs", "4d", 0, 0.5, 0.25], ["Ru", "2a", 0, 0, 0], ["F", "4e", 0, 0, 0.2166], ["F", "8h", 0.2119, 0.2119, 0]], "relaxed_in": "r²SCAN", "starting_structure": "a calculated one from the Alexandria database"}, "values": {"mean_charges_e": {"Cs": 0.94, "Ru": 2.17, "F": -0.68}, "mean_basin_volumes_Å3": {"Cs": 34.9, "Ru": 10.3, "F": 16.0}}, "ground_state": {"method": "r²SCAN", "program": "our DFT code", "energy_above_hull_meV_per_atom": 0, "magnetic_order": "antiferromagnetic", "kind_of_order_is_decided_in_this_method": false}, "notes_on_the_results": {"notes": ["The basins leave out 4% of the cell, where the density is under 0.001 electrons per bohr³.", "The remaining notes are on the crystal's structure and ground state.", "The crystal's relaxation began in space group Fm-3m with 9 atoms in the primitive cell, and didn't keep that symmetry.", "The magnetic order is undecided, since the lowest states are too close to rank with confidence.", "Without a U, the gap in r²SCAN of a compound with moments on an open d shell can be several times too narrow.", "The ground state leaves out spin–orbit coupling, which is strong on Ru, and can change or remove the moments, and with them the order and any gap."]}, "run_times": {"this_property": ["Our DFT code, r²SCAN single point with Bader charges (36 atoms, 72 k-points, spin-polarised): 74 s on 16 vCPUs (AMD EPYC)."]}}